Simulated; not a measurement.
{"formula": "TaCrB", "space_group": "Pnma", "property": "orbital make-up of the electronic states", "method": {"name": "r²SCAN, with Löwdin's projections of the states", "program": "our DFT code", "known_error": "In our tests on 61 crystals, our DFT code and VASP agreed within 0.05 eV on a centre and 1 point on a share nine times in ten, but another choice of orbitals often changes a share by 10 to 60% of itself, and typically moves a centre by 0.1 eV, or by 0.3 for an early metal's d and 0.7 for a metal's p."}, "notes": ["Our DFT code projects the states on free atoms' orbitals, made orthogonal by Löwdin's method, and our own script averages over energy, so counts and shares are approximate.", "A shell's centre is the mean energy of the middle 80% of its filled states, over all its element's atoms, and its marks are the means around their 10% and 90% points. Its count includes its share of the bonds, so a formally empty shell has one too.", "Energies are from the Fermi level, and states are counted down to −17 eV. A shell may have gaps between its marks, so its centre is a mean and needn't be a level. Weight in a distant band can pull a mark far out, and the centre too.", "Densities of states are of both spins, and are converged to about 5%, except beside narrow peaks and in dips. Those at the Fermi level are averaged over about 0.1 eV, so beside a steep edge they take in its tail.", "The rest of the states lies in shells that aren't named, such as most elements' outer s, or in no orbital, as between the atoms. Most metals' empty p shells aren't projected on, so their neighbours' counts and shares take in part of that weight.", "These states are calculated without spin–orbit coupling, which would split Ta 5d.", "The remaining notes are on the crystal's structure and ground state.", "r²SCAN puts the magnetic metals Cr, Fe and Co too low in energy beside many of their compounds, so one that has been made can seem unstable, most of all where that element is among its competing phases."], "structure": {"cell": {"a": 6.001, "b": 3.127, "c": 7.249}, "sites": [["Ta", "4c", 0.0375, 0.25, 0.1712], ["Cr", "4c", 0.1335, 0.25, 0.5561], ["B", "4c", 0.2615, 0.25, 0.8621]], "relaxed_in": "r²SCAN", "starting_structure": "a guess, made by putting other elements into a known structure and scaling its cell"}, "values": {"filled_shells": {"Ta 5d": {"electrons_per_atom": 3.9, "centre_eV": -3.15, "lower_mark_eV": -6.9, "upper_mark_eV": -1.1}, "Cr 3d": {"electrons_per_atom": 5.1, "centre_eV": -2.49, "lower_mark_eV": -5.2, "upper_mark_eV": -0.9}, "B 2p": {"electrons_per_atom": 2.6, "centre_eV": -3.7, "lower_mark_eV": -6.0, "upper_mark_eV": -1.7}}, "states_at_the_fermi_level_per_eV_per_atom": 0.36, "mean_states_per_eV_per_atom_in_ranges_from_the_fermi_level": {"−1.5 to 0 eV": 0.43, "−0.3 to 0 eV": 0.36, "0 to 0.3 eV": 0.39, "0 to 1.5 eV": 0.79}, "shares_at_the_fermi_level_percent": {"Cr 3d": 58, "Ta 5d": 34, "B 2p": 5, "the rest": 3}, "states_at_the_fermi_level_per_eV_per_atom_of_its_element": {"Ta 5d": 0.37, "Cr 3d": 0.63, "B 2p": 0.057}}, "ground_state": {"method": "r²SCAN", "program": "our DFT code", "energy_above_hull_meV_per_atom": 71, "magnetic_order": "none"}, "notes_on_the_results": {"notes": ["Within 1.5 eV of the Fermi level the density of states, per eV and atom and averaged over about 0.1 eV, is highest (1.15) at +1.20 eV. Within 1.5 eV of the Fermi level it is lowest (0.18) at −0.55 eV."]}, "run_times": {"this_property": ["Our DFT code, r²SCAN single point with density of states (12 atoms, 330 k-points, 2,079-point k-mesh for the density of states): 21 s on 16 vCPUs (AMD EPYC)."]}}